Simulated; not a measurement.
{"formula": "K2MnBr5", "space_group": "I4mm", "property": "magnetic ordering temperature, exchange couplings and magnons", "method": {"name": "r²SCAN+U+rVV10 (U = 1.7 eV on Mn) fit to collinear orders' energies, with a classical Monte Carlo", "program": "The DFT code and UppASD 6.0.2", "known_error": "On oxides and fluorides with a U it was mostly too low, and came within a quarter of the measured ordering temperature for 7 of 9 in our first test but only 1 of 11 in a second, where it gave 0.1 to 2 times the measured one, and it was far too high for a ferromagnetic iodide."}, "notes": ["The couplings are from the energies of collinear orders, with the relaxed crystal held. 12 runs were made, in cells of up to 32 atoms. The k-meshes have 16 to 36 points.", "The Curie–Weiss temperature is much rougher than an ordering temperature, and can have the wrong sign where couplings compete.", "A coupling's neighbours are the number of such pairs that an atom of its first site has, on average.", "With the same couplings, quantum spins S would have mean-field and Curie–Weiss temperatures (S + 1)/S times as large as these classical ones.", "With a U the couplings and magnons may still be too strong. Classical spins order too low, which can hide that in the temperature.", "The remaining notes are on the crystal's structure and ground state.", "In our tests on five chlorides and bromides, the gap in r²SCAN with a U was up to 1.5 eV too narrow.", "r²SCAN+U+rVV10 can choose the wrong magnetic order, or give one to a crystal that really has none."], "structure": {"cell": {"a": 7.636, "c": 9.046}, "sites": [["K", "4b", 0, 0.5, 0], ["Mn", "2a", 0, 0, 0.2132], ["Br", "2a", 0, 0, 0.9393], ["Br", "8c", 0.2271, 0.2271, 0.2557]], "relaxed_in": "r²SCAN+U+rVV10 (U = 1.7 eV on Mn)", "starting_structure": "a calculated one from the Alexandria database"}, "values": {"curie_temperature_K": 139, "mean_field_temperature_K": 179, "curie_weiss_temperature_K": 179, "model_keeps_the_order": true, "magnon_bandwidth_meV": 45, "spin_wave_stiffness_meV_Å2": 190, "exchange_stiffness_pJ_per_m": 1.2, "mean_spins_with_what_they_induce_μB": {"Mn": 4.0}, "chief_couplings": [{"pair": "Mn–Mn", "distance_Å": 7.04, "neighbours": 8, "J_meV": 5.6}, {"pair": "Mn–Mn", "distance_Å": 7.64, "neighbours": 4, "J_meV": 0.36}]}, "ground_state": {"method": "r²SCAN+U+rVV10", "program": "dft", "energy_above_hull_meV_per_atom": 71, "magnetic_order": "ferromagnetic"}, "notes_on_the_results": {"notes": ["They are fitted to E = −Σ J e·e over pairs of unit vectors, so a positive J favours parallel spins. There are 3 couplings, out to 9.0 Å, which take in those of longer bonds. Of the couplings, 1 is too small to tell from none, and taken as none. The fit misses the energies by 0.40 meV per spin, where those energies span 45 meV per spin.", "All of one atom's couplings add up to: Mn +46.2 meV.", "In the model this order is stable against every small turn, so no spiral, canting or other order lies lower.", "The magnons are from linear spin-wave theory without anisotropy. Their stiffness is the geometric mean of three principal values that run from 170 to 230 meV Å²."]}, "run_times": {"this_property": ["r²SCAN+U+rVV10 single point, 10 runs (spin-polarised): from 9 s to 33 s (both of those: 16 atoms, 32 k-points) on 16 vCPUs (Intel Xeon), summing to 3.1 min.", "r²SCAN+U+rVV10 single point, 2 runs (16 atoms, 36 k-points, spin-polarised): 27 to 33 s each on 4 vCPUs (Intel Xeon).", "UppASD, classical Heisenberg Monte Carlo temperature scan with the model's ground state and spin waves (1 spin and 6 couplings per cell, supercells of some thousands of spins): 19 s on 16 vCPUs (AMD EPYC).", "Together these used 59 vCPU-minutes."]}}